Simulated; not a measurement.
{"formula": "BaPdAg2In4", "space_group": "R-3m", "property": "relaxed structure and formation energy", "method": {"name": "r²SCAN", "program": "dft", "known_error": "On alloys and other crystals with few anions or none in our tests, it missed measured formation enthalpies by 0.05 eV per atom and volumes by 1.5% on average. Its competing phases and elements may have used any of our builds. Put on one zero, their energies agreed within 0.13 meV per atom in nine of ten, but about one magnetic run in fifty ended in another state."}, "notes": ["A learned potential took the relaxation's first steps, and DFT finished it. No distortion of lower symmetry was looked for, except any that an order of spins or orbitals brings, so the crystal may be unstable against one.", "The hull is built from a list of measured and predicted phases of these elements, in the same method. Most of those were relaxed by a learned potential and then loosely by DFT, which in a few left the potential's cell as it was.", "In our tests the cohesive energies of 22 transition metals missed by 0.4 eV per atom on average, and a compound carries its elements' errors in proportion.", "The states at the Fermi level are averaged over about 0.1 eV.", "A label such as In1 counts that element's sites, in the structure's order.", "The formation energy is relative to bcc Ba, fcc Pd (ferromagnetic in r²SCAN, unlike the real metal; the moments lower that metal by about 10 meV per Pd atom), fcc Ag and tetragonal In.", "Our list of phases has no other structure of this formula, so none was compared."], "values": {"formation_energy_eV_per_atom": -0.357, "energy_above_hull_meV_per_atom": 86, "cohesive_energy_eV_per_atom": 3.04, "band_gap_eV": 0.0, "states_at_fermi_level_per_eV_per_atom": 0.4, "unenhanced_sommerfeld_coefficient_mJ_per_K2_per_mol_of_atoms": 0.94, "density_g_per_cm3": 7.73, "volume_Å3_per_atom": 24.66, "magnetic_order": "none", "dimensions_of_bonding": 3, "is_polar": false, "nearest_neighbours_Å": {"Ag–In": 2.82, "Pd–In": 2.88, "Ba–In": 3.56}, "neighbours": {"Ba": "6 In at 3.56 Å [octahedron, angles 82 to 98°]", "Pd": "8 In at 2.88 Å and 6 Ag at 3.40 Å", "Ag": "7 In (3 at 2.82, 3 at 2.90 and 1 at 3.05 Å) and 3 Pd at 3.40 Å", "In1": "3 Pd at 2.88 Å, 4 Ag (3 at 2.90 and 1 at 3.05 Å) and 6 In (3 at 3.29 and 3 at 3.36 Å)", "In2": "3 Ag at 2.82 Å, 1 Pd at 2.88 Å, 3 In at 3.29 Å and 3 Ba at 3.56 Å"}, "lowest_mixture_of_other_formulas": [{"formula": "Pd2In3", "space_group": "P-3m1", "share_of_atoms": 0.312, "formation_energy_eV_per_atom": -0.556, "structure_is_from": "the Materials Project"}, {"formula": "BaAgIn3", "space_group": "I4mm", "share_of_atoms": 0.312, "formation_energy_eV_per_atom": -0.47, "structure_is_from": "OQMD"}, {"formula": "BaIn2", "space_group": "Imma", "share_of_atoms": 0.188, "formation_energy_eV_per_atom": -0.655, "structure_is_from": "the Materials Project"}, {"formula": "Ag", "share_of_atoms": 0.188}], "energy_above_that_mixture_meV_per_atom": 86}, "structure": {"cell": {"a": 4.68, "c": 31.211}, "sites": [["Ba", "3a", 0, 0, 0], ["Pd", "3b", 0, 0, 0.5], ["Ag", "6c", 0, 0, 0.2326], ["In", "6c", 0, 0, 0.1348], ["In", "6c", 0, 0, 0.4078]], "relaxed_in": "r²SCAN", "before_relaxation": {"source": "a calculated one from the Alexandria database", "space_group": "R-3m", "cell": {"a": 4.744, "c": 30.989}, "sites": [["Ba", "3a", 0, 0, 0], ["Pd", "3b", 0, 0, 0.5], ["Ag", "6c", 0, 0, 0.2354], ["In", "6c", 0, 0, 0.1348], ["In", "6c", 0, 0, 0.4067]]}}, "notes_on_the_results": {"notes": ["No lower state came from starting with parallel spins."]}, "run_times": {"relaxation_and_ground_state": ["The learned potential PET-MAD, first guess at the structure, which DFT may not use (8 atoms): 10 s on 4 vCPUs (AMD EPYC).", "r²SCAN single point, 5 runs (8 atoms): from 9 s (200 k-points, light settings) to 17 s (578 k-points) on 4 vCPUs (AMD EPYC), summing to 64 s.", "r²SCAN relaxation (8 atoms, 242 k-points, 5 steps): 6 s on 16 vCPUs (AMD EPYC).", "r²SCAN single point with band energies (8 atoms, 338 k-points, bands at 150 k-points): 18 s on 16 vCPUs (AMD EPYC).", "Together these used 11 vCPU-minutes."]}}